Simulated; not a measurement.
{"formula": "PbZrO3", "space_group": "Pbam", "property": "a dopant's or impurity's charge states, levels and formation energy", "of": {"defect": "Ag on Pb's site", "site": ["Pb", "4h", 0.1936, 0.1242, 0.5]}, "series": ["Guests on Pb's site in PbZrO3 (Pbam)", "Ag on Pb's site in different crystals"], "results": {"r²SCAN": {"method": {"name": "r²SCAN supercell at one k-point, searched from several starting structures in PBEsol, corrected for its size, and set against HSE06's band edges, with the energies of the states that are stable or nearly so from a larger supercell of 160 atoms", "program": "VASP 6.6.1 for the supercells and the alignment of the band edges, and our DFT code for the host's permittivities, gap in HSE06 and competing phases, with our own scripts for the search, the relaxations and the size correction", "known_error": "As it's run here, against 33 measured levels of 4d and 5d metals on a site (21 in Si or Ge), this method was 0.18 eV off on average, or 14% of the gap (35% at worst), and mostly too high, where guessing mid-gap is 26% off. Any that it didn't find in the gap (5) count as at its edge. That passed our mark. As it's run here, 23 levels of single acceptors were 0.20 eV from measured ones on average, or 48% of their mean depth, and mostly too deep. It gave no value for 1 more, which may be the harder ones. The tests of the method as it's run here weren't blind: the calculation, and our rules for which values count, were refined after results on those cases had been seen, though nothing was fitted to them. With earlier builds and no larger supercell, a blind test missed our pass mark on 15 acceptors, whose depths were 0.20 eV from measured ones on average (75% of the mean depth), and mostly too large. Formation energies were checked only for 8 interstitial 3d metals in Si, and were 0.43 eV (16%) from measured ones on average, and mostly too low.", "formation_energies": "They are VASP's, all lowered by 0.01 eV, which is our DFT code's difference from it on single points at a charge of −1, each with its own elements. That is because VASP's PAW files here are lighter."}, "values": {"host_band_gap_in_HSE06_eV": 3.85, "stable_charges": [1, -1, -3], "transition_levels": [{"charges": "+1/-1", "above_valence_band_eV": 0.64, "below_conduction_band_eV": 3.21}, {"charges": "-1/-3", "above_valence_band_eV": 3.58}], "formation_energy_with_fermi_level_at_valence_band_top_eV": {"+1": 1.11, "0": 1.88, "-1": 2.39, "-2": 6.26, "-3": 9.55}, "formation_energy_with_fermi_level_in_mid_gap_eV": 0.46, "growth_for_these_energies": {"favours_the_defect": "most", "chemical_potentials_from_elements_at_0_K_eV": {"Ag": 0.0, "Pb": -1.39}, "in_equilibrium_with": ["the phases into which the crystal would decompose, in its place", "elemental Ag", "O₂ gas at 1000 K and 1 bar", "solid PbO from the Materials Project"]}, "capture_of_a_carrier": {"charge_before": 1, "captures": "electron", "zero_phonon_line_eV": 3.08, "relaxation_energy_eV": 1.3, "mean_phonon_energy_meV": 58, "huang_rhys_factor": null, "classical_barrier_to_nonradiative_capture_eV": 0.61, "emission_peak_if_radiative_eV": 1.78, "emission_width_at_300_K_eV": 0.72}}, "bader_charges": {"method": "Bader's partition of r²SCAN's density in our DFT code, on VASP's structures and spins, in units of e. They are usually much smaller than formal charges.", "by_the_cell's_charge": {"+1": {"guest": 1.11, "atom_that_it_replaces": 1.38, "nearest_neighbours": [{"element": "O", "count": 4, "mean_charge": -1.18, "in_the_perfect_crystal": -1.35}]}, "−1": {"guest": 0.64, "atom_that_it_replaces": 1.38, "nearest_neighbours": [{"element": "O", "count": 4, "mean_charge": -1.33, "in_the_perfect_crystal": -1.35}]}, "−3": {"guest": -0.33, "atom_that_it_replaces": 1.38, "nearest_neighbours": [{"element": "Zr", "count": 4, "mean_charge": 2.6, "in_the_perfect_crystal": 2.67}, {"element": "O", "count": 12, "mean_charge": -1.35, "in_the_perfect_crystal": -1.35}]}}}, "second_code": {"method": "Our DFT code repeated the stable states in r²SCAN as single points on VASP's structures and spins, with its own PAW files and its own energies of the elements. It then searched each for a lower electronic state, with the spin free and the atoms held. The structures, the band edges, any change in a larger supercell and any hydrogen-like estimate are taken from the first calculation, so those aren't checked.", "levels_above_valence_band": {"(+1/−1)": {"VASP_eV": 0.64, "dft_eV": 0.66, "difference_as_percent_of_the_gap": 0.4}, "(−1/−3)": {"VASP_eV": 3.58, "dft_eV": 3.58, "difference_as_percent_of_the_gap": -0.1}}, "formation_energy_from_the_elements_in_mid_gap": {"VASP_eV": 1.87, "dft_eV": 1.86, "difference_as_percent": -0.7}, "search_by_charge": {"+1": "It found no state more than 0.05 eV lower.", "−1": "It found no state more than 0.05 eV lower.", "−3": "It found no state more than 0.05 eV lower."}}, "g0w0": {"method": "Our DFT code ran G₀W₀ from r²SCAN, without spin–orbit coupling, on the host's own cell, with a k-mesh of 3×2×2, and on the defect's closed shells, with the supercell's 80 sites and one k-point. A closed shell's quasiparticle gives the level with the atoms held, and our own code corrects that for the cell's size, taking its charge as a point. VASP's energy of the relaxation that follows is added where an electron leaves, and subtracted where one arrives. A level that takes several electrons at once is the mean of its steps. These levels weren't converged in the cell's size or checked against measurements, and a d or f level can depend strongly on the functional from which G₀W₀ starts.", "host's_gap_eV": 4.21, "levels": {"(+1/−1)": {"r²SCAN's_level_as_percent_of_HSE06's_gap": 17, "no_value_in_G₀W₀": "Some of the charge went to a band."}, "(−1/−3)": {"r²SCAN's_level_as_percent_of_HSE06's_gap": 93, "G₀W₀'s_level_above_its_valence_band_eV": 3.8, "as_percent_of_its_gap": 90, "steps": [{"from_charge": -1, "to_charge": -2, "G₀W₀'s_level_with_the_atoms_held_eV": 4.74, "r²SCAN's_relaxation_energy_eV": 0.56, "change_in_a_larger_supercell_eV": -0.01}, {"from_charge": -3, "to_charge": -2, "G₀W₀'s_level_with_the_atoms_held_eV": 2.47, "r²SCAN's_relaxation_energy_eV": 0.94, "change_in_a_larger_supercell_eV": 0.01}]}}}}, "HSE06": {"method": {"name": "HSE06 supercell at one k-point, with the atoms relaxed from where r²SCAN left them after a search in PBEsol, and corrected for its size, with r²SCAN's changes of energy in a larger supercell of 160 atoms", "program": "Our DFT code, after the semilocal runs in VASP 6.6.1, with our own scripts for the search, the relaxations and the size correction", "known_error": "As it's run here, against 33 measured levels of 4d and 5d metals on a site (21 in Si or Ge), this method was 0.12 eV off on average, or 10% of the gap (32% at worst), and mostly too high, where guessing mid-gap is 26% off. Any that it didn't find in the gap (6) count as at its edge. That passed our mark. As it's run here, 22 levels of single acceptors were 0.12 eV from measured ones on average, or 29% of their mean depth. It gave no value for 2 more, which may be the harder ones. The tests of the method as it's run here weren't blind: the calculation, and our rules for which values count, were refined after results on those cases had been seen, though nothing was fitted to them."}, "values": {"host_band_gap_eV": 3.93, "stable_charges": [1, -1, -3], "transition_levels": [{"charges": "+1/-1", "above_valence_band_eV": 0.53, "below_conduction_band_eV": 3.4}, {"charges": "-1/-3", "above_valence_band_eV": 3.68, "below_conduction_band_eV": 0.25}]}}, "DD-RSH-CAM": {"method": {"name": "DD-RSH-CAM supercell at one k-point, with the atoms relaxed from where r²SCAN left them after a search in PBEsol, and corrected for its size, with r²SCAN's changes of energy in a larger supercell of 160 atoms", "program": "Our DFT code, after the semilocal runs in VASP 6.6.1, with our own scripts for the search, the relaxations and the size correction", "known_error": "As it's run here, against 31 measured levels of 4d and 5d metals on a site (21 in Si or Ge), this method was 0.17 eV off on average, or 13% of the gap (32% at worst), and mostly too high, where guessing mid-gap is 25% off. Any that it didn't find in the gap (6) count as at its edge. That passed our mark. It gave no value for 2 more. As it's run here, 20 levels of single acceptors were 0.53 eV from measured ones on average, or 122% of their mean depth, and mostly too deep. We count that as a miss. It gave no value for 4 more, which may be the harder ones. The tests of the method as it's run here weren't blind: the calculation, and our rules for which values count, were refined after results on those cases had been seen, though nothing was fitted to them."}, "values": {"stable_charges": null, "transition_levels": null}}}, "formation_energy_from_the_elements_in_mid_gap": {"about": "The guest comes from its element at 0 K, and any atom that it replaces returns to its own, so no compound limits their chemical potentials. The Fermi level is in the middle of HSE06's gap, and each method has its own lowest charge there. The elements have r²SCAN's structures and magnetic orders in each method, but for weak moments and moves worth under 0.05 eV, and any change that r²SCAN found in a larger supercell is added in each. Unless it's noted otherwise, the r²SCAN and rev-vdW-DF2 values are VASP's, shifted by our DFT code's difference from it on single points in r²SCAN. The HSE06 value comes from the same code and supercells as its levels, with no dispersion forces. The rev-vdW-DF2 value comes from single points in VASP on r²SCAN's structures and spins, at each charge within 0.5 eV of the lowest in r²SCAN. HSE06's and rev-vdW-DF2's formation energies haven't been checked against measurements.", "r²SCAN": {"program": "VASP, shifted towards our DFT code", "charge": -1, "energy_eV": 1.86}, "HSE06": {"program": "our DFT code", "charge": -1, "energy_eV": 1.57, "by_charge_with_fermi_level_at_valence_band_top_eV": {"+1": 2.47, "−1": 3.53, "−3": 10.89}}, "rev-vdW-DF2": {"program": "VASP, shifted towards our DFT code", "charge": -1, "energy_eV": 1.84}, "agreement": {"on_the_sign": "they agree", "spread_eV": 0.29, "spread_as_percent_of_the_mean_size": 17}}, "explaining_quantities": {"about": "These are for the first supercell, and the charges that came out stable, except those whose energy is only an estimate. Each functional relaxes from the last one's structure, and stops once it's predicted to gain under 8 meV more (16 in r²SCAN, after its first step), so distances may be a few hundredths of an Å off its own minimum, or still the last one's. One k-point can split bonds that should be equal, by as much as 6% for a soft centre in a narrow gap, and so a splitting of that size doesn't show a real distortion. A guest's move off its site may be false too. Orbitals are Kohn–Sham ones at the supercell's one k-point, which misses the band edges, and count from that functional's own valence-band top with no correction for the cell's charge, so they aren't transition levels. The nearest atoms needn't all be bonded.", "host_band_edges_on_r²SCAN's_structure_with_the_mean_potentials_aligned": {"r²SCAN": {"valence_band_top_eV": 0.0, "conduction_band_bottom_eV": 3.27}, "HSE06": {"valence_band_top_eV": -0.44, "conduction_band_bottom_eV": 3.41}}, "host_static_permittivity_in_r²SCAN_principal_values": [45.6, 101.4, 156.6], "r²SCAN": {"moments_and_shares": "within VASP's atomic spheres", "nearest_atoms_of_the_replaced_atom_Å": {"O": [2.51, 2.51, 2.51, 2.65, 2.83, 2.83, 3.01, 3.01]}, "by_charge": {"+1": {"nearest_atoms_Å": {"O": [1.99, 2.02, 2.02, 2.02], "Pb": [3.08], "Zr": [3.09, 3.1, 3.1]}, "guest_off_its_site_Å": 1.31, "largest_move_of_a_host_atom_Å": 0.44, "the_cell's_moment_μB": 0, "highest_filled_orbital": {"eV": -0.24, "percent_on_the_guest": 0}, "lowest_empty_orbital": {"eV": 0.93, "percent_on_the_guest": 41}}, "-1": {"nearest_atoms_Å": {"O": [2.4, 2.51, 2.52, 2.75, 2.97, 2.97, 3.22, 3.22]}, "guest_off_its_site_Å": 0.11, "largest_move_of_a_host_atom_Å": 0.25, "the_cell's_moment_μB": 0, "highest_filled_orbital": {"eV": -0.15, "percent_on_the_guest": 25}, "lowest_empty_orbital": {"eV": 3.7, "percent_on_the_guest": 20}}, "-3": {"nearest_atoms_Å": {"O": [2.93, 2.94, 2.97, 3.08, 3.09, 3.13, 3.14, 3.21, 3.23], "Zr": [3.06, 3.06, 3.36]}, "guest_off_its_site_Å": 0.79, "largest_move_of_a_host_atom_Å": 0.6, "the_cell's_moment_μB": 0, "highest_filled_orbital": {"eV": 2.23, "percent_on_the_guest": 40}, "lowest_empty_orbital": {"eV": 3.77, "percent_on_the_guest": 2}}}}, "HSE06": {"moments_and_shares": "Hirshfeld's and Voronoi's, in our DFT code", "nearest_atoms_of_the_replaced_atom_Å": {"O": [2.46, 2.5, 2.5, 2.69, 2.81, 2.81, 3.04, 3.04]}, "by_charge": {"+1": {"nearest_atoms_Å": {"O": [1.97, 2.0, 2.0, 2.0], "Pb": [3.08], "Zr": [3.09, 3.09, 3.1]}, "guest_off_its_site_Å": 1.34, "largest_move_of_a_host_atom_Å": 0.41, "the_cell's_moment_μB": 0, "highest_filled_orbital": {"eV": -0.33, "percent_on_the_guest": 0}, "lowest_empty_orbital": {"eV": 1.88, "percent_on_the_guest": 36}}, "-1": {"nearest_atoms_Å": {"O": [2.46, 2.57, 2.57, 2.72, 2.94, 2.94, 3.17, 3.18]}, "guest_off_its_site_Å": 0.11, "largest_move_of_a_host_atom_Å": 0.22, "the_cell's_moment_μB": 0, "highest_filled_orbital": {"eV": -0.27, "percent_on_the_guest": 0}, "lowest_empty_orbital": {"eV": 4.38, "percent_on_the_guest": 14}}, "-3": {"nearest_atoms_Å": {"O": [2.98, 2.99, 2.99, 3.08, 3.08, 3.11, 3.13, 3.19, 3.2], "Zr": [3.04, 3.05, 3.38]}, "guest_off_its_site_Å": 0.83, "largest_move_of_a_host_atom_Å": 0.57, "the_cell's_moment_μB": 0, "highest_filled_orbital": {"eV": 2.5, "percent_on_the_guest": 38}, "lowest_empty_orbital": {"eV": 4.41, "percent_on_the_guest": 1}}}}, "DD-RSH-CAM": {"moments_and_shares": "Hirshfeld's and Voronoi's, in our DFT code", "nearest_atoms_of_the_replaced_atom_Å": {"O": [2.39, 2.56, 2.56, 2.65, 2.72, 2.72]}, "by_charge": {"+1": {"is_settled": false, "nearest_atoms_Å": {"O": [1.96, 1.97, 1.97, 1.98], "Pb": [3.04], "Zr": [3.06]}, "guest_off_its_site_Å": 1.31, "largest_move_of_a_host_atom_Å": 0.68, "the_cell's_moment_μB": 0, "highest_filled_orbital": {"eV": -0.41, "percent_on_the_guest": 1}, "lowest_empty_orbital": {"eV": 2.75, "percent_on_the_guest": 37}}, "-1": {"is_settled": false, "nearest_atoms_Å": {"O": [2.5, 2.63, 2.65, 2.65, 2.85, 2.85]}, "guest_off_its_site_Å": 0.09, "largest_move_of_a_host_atom_Å": 0.19, "the_cell's_moment_μB": 0, "highest_filled_orbital": {"eV": -0.37, "percent_on_the_guest": 0}, "lowest_empty_orbital": {"eV": 4.88, "percent_on_the_guest": 13}}, "-3": {"is_settled": false, "nearest_atoms_Å": {"O": [2.92, 3.08, 3.09, 3.15, 3.19, 3.2, 3.2, 3.2, 3.2, 3.21], "Zr": [3.11, 3.11]}, "guest_off_its_site_Å": 0.7, "largest_move_of_a_host_atom_Å": 0.62, "the_cell's_moment_μB": 0, "highest_filled_orbital": {"eV": 2.69, "percent_on_the_guest": 40}, "lowest_empty_orbital": {"eV": 4.93, "percent_on_the_guest": 1}}}}}, "structure": {"host": {"relaxed_in": "r²SCAN", "relaxed_by": "our DFT code", "cell": {"a": 5.916, "b": 11.826, "c": 8.22}, "sites": [["Pb", "4g", 0.2027, 0.1301, 0], ["Pb", "4h", 0.1936, 0.1242, 0.5], ["Zr", "8i", 0.2397, 0.3762, 0.2504], ["O", "4e", 0, 0, 0.2963], ["O", "4f", 0, 0.5, 0.2687], ["O", "4g", 0.1987, 0.9032, 0], ["O", "4h", 0.2235, 0.8446, 0.5], ["O", "8i", 0.0328, 0.2382, 0.2205]], "starting_structure": "a measured one from the Crystallography Open Database"}, "defect_in_r²SCAN": {"supercell_vectors_Å": [[-5.916, 0.0, 8.22], [5.916, 0.0, 8.22], [0.0, 11.826, 0.0]], "the_16_nearest_atoms_from_the_guest_by_charge_Å": {"+1": [["O", 1.34, 1.47, 0.0], ["O", -1.73, -1.04, 0.0], ["O", -0.12, 0.18, -2.01], ["O", -0.12, 0.19, 2.01], ["Pb", -2.26, 2.1, 0.0], ["Zr", -1.94, -1.13, -2.13], ["Zr", -1.94, -1.13, 2.14], ["Zr", 1.14, 1.97, -2.11], ["Zr", 1.14, 1.97, 2.12], ["O", -0.62, -2.79, 1.92], ["O", -0.63, -2.8, -1.91], ["O", 2.83, 0.64, 2.34], ["O", 2.84, 0.64, -2.33], ["O", -0.44, 3.27, -1.91], ["O", -0.42, 3.28, 1.91], ["O", -3.12, 0.57, -2.27]], "-1": [["O", 0.49, 2.34, 0.0], ["O", -1.1, -1.53, 1.66], ["O", -1.1, -1.53, -1.67], ["O", -2.74, 0.25, 0.0], ["O", -1.09, 1.34, 2.41], ["O", -1.09, 1.34, -2.43], ["O", 1.91, -1.7, -1.95], ["O", 1.92, -1.7, 1.95], ["Zr", -2.65, -0.12, 2.03], ["Zr", -2.65, -0.12, -2.03], ["O", 1.93, 1.44, 2.36], ["O", 1.94, 1.45, -2.36], ["O", 3.43, 0.23, 0.0], ["O", 0.17, -3.45, 0.0], ["Zr", 0.27, 2.83, 2.04], ["Zr", 0.27, 2.83, -2.05]], "-3": [["O", -1.91, -1.28, 1.82], ["O", -1.91, -1.28, -1.84], ["O", -0.28, 2.96, -0.01], ["Zr", 2.38, 0.2, 1.91], ["Zr", 2.38, 0.2, -1.92], ["O", 1.35, -1.57, -2.29], ["O", 1.35, -1.57, 2.28], ["O", -0.5, -3.09, -0.01], ["O", 3.05, 0.75, -0.01], ["O", 1.21, 1.83, 2.35], ["O", 1.2, 1.82, -2.37], ["Zr", -0.35, -2.65, 2.04], ["Zr", -0.36, -2.65, -2.06], ["O", -1.83, 1.68, 2.42], ["O", -1.83, 1.67, -2.43], ["O", -3.44, 0.52, -0.01]]}}}, "notes": {"on all the methods": ["The perfect crystal gains by a distortion that a defect or a carrier set off in another calculation, so it is probably unstable at 0 K. These numbers count from the undistorted form, and a state whose cell has taken up that distortion comes out too low.", "Charges from +1 to −3 were calculated, in a supercell of 80 atoms whose images lie 10.1 Å apart. There, at one mean-value k-point, away from Γ, VASP relaxed 111 defect structures with PBEsol, and then, with r²SCAN, the best at each charge that the defect held. A relaxation stops, often at its first step in the second functional, once it is predicted to gain under 4 meV more in the first or 8 meV in the second (16 after its first step), and that gain is counted. One that runs out of steps may have up to 50 meV left. The size correction (after Kumagai and Oba) uses a static permittivity of 46 to 157 by axis. Of the structures in PBEsol, 44 began from random distortions on the reported site, at charges of +1, 0, −1, −2 and −3, and one of these came to no usable end. Where PBEsol left other forms near the best there, the lowest few were relaxed in r²SCAN too. Last, eight in PBEsol began from the best structure of a nearby charge. That stage, with its finds carried to nearby charges, lowered the first supercell's own state by 0.11 eV at 0. Each of two sites of Pb had its own search through the charges. The numbers here are for the site Pb2, on which the defect costs least in r²SCAN, to within 0.05 eV, at a charge of +1.", "An element's sites are numbered in the order in which the structure lists them.", "Every value leaves out spin–orbit coupling, which in r²SCAN narrows the host's gap by 0.29 eV (9%).", "The host was relaxed with its symmetry kept. On a coarser k-mesh that both codes took, VASP's gap with the supercell's PAW files differs from our DFT code's in HSE06 by +0.016 eV (+0.4%), and in DD-RSH-CAM by +0.048 eV (+1.1%). The conduction-band bottom is set by our DFT code's gap, so depths below it from VASP's cells would change by as much against VASP's own.", "DD-RSH-CAM's share of exact exchange comes from the electronic permittivity in r²SCAN, and wasn't made self-consistent. Fitted to the screening in the random-phase approximation on r²SCAN's bands, its inverse range is 1.36 Å⁻¹.", "The search can still miss a lower structure. In 91 settled defects of a random sample, twelve further random starting structures at each charge that they held lowered the least energy at some Fermi level by over 0.1 eV in 11, in r²SCAN's first supercell. The median of those falls was 0.4 eV (17% of the gap), and the largest 1.9 eV. Counting unstable charges too, 27 of 424 states fell by over 0.1 eV. This record's values include no such further random structures.", "At a charge of 0, the stage with random starts replaced the search's earlier state, for a gain of under 0.5 eV. That earlier state didn't go on to any larger supercell or hybrid, where it could be the lower. ", "To scale any error here, 0.1 eV is 2.6% of this crystal's gap in HSE06. The tests and other runs of ours that the methods' notes cite mostly used earlier builds of the programs."], "on r²SCAN": ["Aligned by the mean electrostatic potential, HSE06's valence-band top lies 0.45 eV below r²SCAN's, and its conduction-band bottom 0.14 eV above r²SCAN's, whose gap is 3.27 eV with the supercell's settings. Unless it is said below, a deep level stays put while those edges move, so its depth changes by that edge's shift.", "With r²SCAN, VASP also relaxed the states that are stable or nearly so in a larger supercell, of 160 atoms whose images lie 14.4 Å apart, and corrected them likewise. That changed their energies by +0.02 eV at +1, +0.03 eV at 0, +0.01 eV at −1, +0.01 eV at −2 and +0.02 eV at −3. The results include those changes, while the structures and the relaxation that follows a capture are the first cell's. Any other charge takes the change of the nearest one that was repeated. Counting from the valence-band top, the first cell alone gave (+1/−1) at 0.65 eV; (−1/−3) at 3.58 eV.", "The level (+1/−1) takes more than one electron at once (negative U), and there the charge 0 lies 0.13 eV higher. The level (−1/−3) takes more than one electron at once (negative U), and there the charge −2 lies 0.29 eV higher.", "At a charge of −1, it has 6 O at 2.40 to 2.97 Å, where Pb had 8 O at 2.49 to 3.01 Å (of which 2 O are now 3.22 Å away). At a charge of +1, it has 4 O at 1.99 to 2.02 Å, where Pb had 8 O at 2.49 to 3.01 Å (of which 4 O are now 3.44 to 4.07 Å away), and lies 1.3 Å off the site. At a charge of −3, it has 12 O at 2.93 to 3.47 Å and 4 Zr at 3.06 to 3.37 Å, where Pb had 9 O at 2.49 to 3.31 Å, and lies 0.8 Å off the site.", "These energies put the crystal 34 meV per atom above its competing phases of other formulas, so it is taken as level with them, which narrows the chemical potentials' range or fixes them.", "At a charge of +1 the defect can capture an electron from the conduction-band bottom, which frees 3.08 eV. The atoms then move, by 15.0 amu^½ Å in mass-weighted distance, and give 1.30 eV to phonons, so the emission peaks at 1.78 eV. Of that relaxation, 0.29 eV is the correction for the cell's size, mostly for the ions' polarisation beyond it. The motion and its forces are only those within the cell. By the forces that set off that motion, the phonons' mean energy is 58 meV. That makes the band 0.65 eV wide at half its height in the cold, and 0.72 eV at 300 K. The two states' parabolas cross 0.61 eV up, which is the classical barrier to capture without light. Any error in HSE06's gap passes into these energies. This capture is at the level (+1/0), 0.77 eV above the valence-band top and 3.08 eV below the conduction-band bottom. That isn't among the levels above, since the state at a charge of 0 misses being stable by 0.13 eV where it comes nearest. In that state, with one unpaired electron and 73% of the atoms' spin on one Ag and two O, it has 5 O at 2.18 to 3.03 Å, where Pb had 8 O at 2.49 to 3.01 Å (of which 3 O are now 2.85 to 3.72 Å away), and lies 0.5 Å off the site. Stiff modes rule the phonons' mean energy, and far softer ones the atoms' motion, so that Huang–Rhys factor can't be trusted. This isn't the light of a transition within Ag's own d or f shells, which wasn't calculated. In our tests of an earlier version of this method in GaN, emission peaks were 0.15 to 0.9 eV too low, or 4 to 26% of its gap.", "Where Ag has a partly filled d or f shell, its levels are less sure, since r²SCAN misplaces such a shell. That near the conduction-band bottom, and at so high a charge, (−1/−3) may not lie in the gap at all, given the error of the correction for the cell's size.", "The levels on the other site are only for information, and are from r²SCAN's energies in the first supercell, counted from HSE06's valence-band top. On Pb1 it costs 0.06 eV more in mid-gap, and has (+3/+2) at 0.27 eV; (+2/0) at 0.46 eV; (0/−1) at 0.53 eV; (−1/−3) at 3.52 eV.", "O₂ is taken as no richer than at 1000 K and 1 bar, and all else is at 0 K. With the Fermi level less than 1.46 eV below the conduction-band bottom its energy is below zero, so it would form until it had pushed the Fermi level back.", "In such a compound of Pb, HSE06's gap may be too wide as well as too narrow, and the levels' depths err with it. The edges' error also passes into the formation energies of charged states, and of those with a shallow or localised carrier.", "The chemical potentials rest on energies at 0 K in r²SCAN, by our DFT code, of the elements, the host and any competing phases, each relaxed within its symmetry and searched for lower magnetic states in small cells. Those phases were picked from lists of known and predicted crystals by earlier calculations and learned potentials' estimates, so one may have been missed. Unmeasured cells that seem to be only the host with a little of the guest weren't counted.", "Only the nearest neighbours are listed, so longer bonds may be left out."], "on HSE06": ["Our DFT code then relaxed the perfect cell and six of the defect's structures in HSE06, on the same lattice. The perfect cell's atoms moved by up to 0.05 Å, which gained 0.08 eV, and the defect's structures were given the same moves beforehand. The valence-band top and the gap of 3.92 eV are HSE06's by our DFT code for the crystal's own cell, whose atoms were relaxed likewise, but on a k-mesh and with its symmetry kept. That widened the gap by 0.07 eV.", "At each structure's end our DFT code searched for a lower electronic state, with the net spin free. The atoms were held in that search, so it can miss a state that is lower only once they have moved. For the states that count it found none more than 0.03 eV lower.", "With r²SCAN, VASP also relaxed the states that are stable or nearly so in a larger supercell, of 160 atoms whose images lie 14.4 Å apart, and corrected them likewise. That changed their energies by +0.02 eV at +1, +0.03 eV at 0, +0.01 eV at −1, +0.01 eV at −2 and +0.02 eV at −3. HSE06 wasn't run in that cell, and its energies at those charges are given the same changes. Any other charge takes the change of the nearest one that was repeated.", "As the Fermi level rises through the gap, the defect's charge goes from +1 to −1, then −3. (+1/−1) lies 0.53 eV above the valence-band top and 3.40 eV below the conduction-band bottom. It takes more than one electron at once (negative U), and there the charge 0 lies 0.27 eV higher. (−1/−3) lies 3.68 eV above the valence-band top and 0.25 eV below the conduction-band bottom. It takes more than one electron at once (negative U), and there the charge −2 lies 0.26 eV higher.", "Counting from the valence-band top, the study from r²SCAN's energies, in HSE06's gap of 3.85 eV on r²SCAN's structure, has (+1/−1) at 0.64 eV; (−1/−3) at 3.58 eV.", "At a charge of −1, it has 6 O at 2.46 to 2.94 Å, where Pb had 6 O at 2.45 to 2.80 Å. At a charge of +1, it has 4 O at 1.97 to 2.00 Å, where Pb had 6 O at 2.45 to 2.80 Å (of which 2 O are now 3.47 Å away), and lies 1.3 Å off the site. At a charge of −3, it has 12 O at 2.98 to 3.46 Å and 4 Zr at 3.04 to 3.39 Å, where Pb had 9 O at 2.45 to 3.29 Å, and lies 0.8 Å off the site.", "The defect's own relaxation in HSE06 gained 0.07 eV at +1, 0.06 eV at 0, 0.04 eV at −1, 0.03 eV at −2 and 0.05 eV at −3.", "The following capture's numbers are only for information, and aren't settled, since one of its two states isn't counted as stable. At a charge of +1 the defect can capture an electron from the conduction-band bottom, which frees 3.13 eV. The atoms then move, by 15.2 amu^½ Å in mass-weighted distance, and give 1.27 eV to phonons, so the emission peaks at 1.86 eV. Of that relaxation, 0.30 eV is the correction for the cell's size, mostly for the ions' polarisation beyond it. The motion and its forces are only those within the cell. By the forces that set off that motion, the phonons' mean energy is 67 meV, and so the Huang–Rhys factor is 19. That makes the band 0.69 eV wide at half its height in the cold, and 0.74 eV at 300 K. The two states' parabolas cross 0.68 eV up, which is the classical barrier to capture without light. Any error in HSE06's gap passes into these energies. This capture is at the level (+1/0), 0.80 eV above the valence-band top and 3.13 eV below the conduction-band bottom. That isn't among the levels above, since the state at a charge of 0 misses being stable by 0.27 eV where it comes nearest. In that state, with one unpaired electron and 81% of the atoms' spin on one Ag and two O, it has 3 O at 2.17 to 2.21 Å, where Pb had 6 O at 2.45 to 2.80 Å (of which 3 O are now 2.67 to 3.26 Å away), and lies 0.6 Å off the site.", "Where Ag has a partly filled d or f shell, its levels are less sure, since its starting structures and spins come from semilocal functionals, and a hybrid too can misplace such a shell. That near the conduction-band bottom, and at so high a charge, (−1/−3) may not lie in the gap at all, given the error of the correction for the cell's size.", "The levels on the other site are only for information, and are from r²SCAN's energies in the first supercell, counted from HSE06's valence-band top. On Pb1 it costs 0.06 eV more in mid-gap, and has (+3/+2) at 0.27 eV; (+2/0) at 0.46 eV; (0/−1) at 0.53 eV; (−1/−3) at 3.52 eV.", "In such a compound of Pb, HSE06's gap may be too wide as well as too narrow, and the levels' depths err with it.", "Only the nearest neighbours are listed, so longer bonds may be left out."], "on DD-RSH-CAM": ["Our DFT code then relaxed the perfect cell and six of the defect's structures in DD-RSH-CAM, on the same lattice. The perfect cell's atoms moved by up to 0.17 Å, which gained 0.35 eV, and the defect's structures were given the same moves beforehand. The valence-band top and the gap of 4.42 eV are DD-RSH-CAM's by our DFT code for the crystal's own cell, whose atoms were relaxed likewise, but on a k-mesh and with its symmetry kept. That widened the gap by 0.08 eV. DD-RSH-CAM's share of exact exchange falls from 100% at short range to 18% at long range, which is the inverse of the crystal's electronic permittivity, and is half way between at 0.4 Å. Where a band edge is made of d levels whose shell isn't full, DD-RSH-CAM's gap can be far too wide: by 1 to 3 eV in the monoxides from MnO to NiO (Liu et al., 2020, J. Phys.: Condens. Matter 32, 015502). In our tests it is 0.7 eV too wide in TiO₂, whose shell is empty, and in LiCoO₂, whose cobalt has no moment, it is 6.5 eV where HSE06 gives 4.2.", "At each structure's end our DFT code searched for a lower electronic state, with the net spin free. The atoms were held in that search, so it can miss a state that is lower only once they have moved. For the states that count it found none more than 0.03 eV lower.", "With r²SCAN, VASP also relaxed the states that are stable or nearly so in a larger supercell, of 160 atoms whose images lie 14.4 Å apart, and corrected them likewise. That changed their energies by +0.02 eV at +1, +0.03 eV at 0, +0.01 eV at −1, +0.01 eV at −2 and +0.02 eV at −3. DD-RSH-CAM wasn't run in that cell, and its energies at those charges are given the same changes. Any other charge takes the change of the nearest one that was repeated.", "Its levels in DD-RSH-CAM aren't settled, since the perfect crystal itself gains 0.35 eV in that hybrid, on r²SCAN's lattice, by the distortion that the defect sets off.", "Counting from the valence-band top, the study from r²SCAN's energies, in HSE06's gap of 3.9 eV, has (+1/−1) at 0.64 eV; (−1/−3) at 3.58 eV. That puts (+1/−1) 3.21 eV and (−1/−3) 0.27 eV below HSE06's conduction-band bottom.", "These further numbers aren't settled. By DD-RSH-CAM's own states, at +1, 0, −1, −2 and −3, (+1/−1) lies 1.02 eV above the valence-band top, the metastable (−2/−3) lies 0.64 eV below the conduction-band bottom and (−1/−3) lies 0.61 eV below the conduction-band bottom."]}, "run_times": ["HSE06 single point, with a search for lower states, in our DFT code (80 atoms): 17 s on one H100.", "HSE06 relaxation, with a search for lower states, in our DFT code (80 atoms): 17 s on one H200.", "HSE06 band edges of the host in our DFT code (40 atoms): 43 s on 16 vCPUs (AMD EPYC).", "HSE06 relaxation of the host's own cell in our DFT code (40 atoms): 519 s on 8 vCPUs (Intel Xeon).", "HSE06 band edges of the host in our DFT code (40 atoms): 272 s on 8 vCPUs (Intel Xeon).", "HSE06 relaxation, with a search for lower states, in our DFT code, 6 runs (80 atoms): 907 to 2,528 s each on 8 vCPUs (AMD EPYC, Intel Xeon).", "DD-RSH-CAM single point, with a search for lower states, in our DFT code (80 atoms): 790 s on 8 vCPUs (AMD EPYC).", "DD-RSH-CAM relaxation, with a search for lower states, in our DFT code, 8 runs (80 atoms): 965 to 12,882 s each on 8 vCPUs (AMD EPYC, Intel Xeon).", "DD-RSH-CAM band edges of the host in our DFT code (40 atoms): 105 s on 16 vCPUs (AMD EPYC).", "DD-RSH-CAM relaxation of the host's own cell in our DFT code (40 atoms): 431 s on 8 vCPUs (AMD EPYC).", "DD-RSH-CAM band edges of the host in our DFT code (40 atoms): 444 s on 8 vCPUs (Intel Xeon).", "HSE06 single point, with a search for lower states, in our DFT code (80 atoms): 713 s on 8 vCPUs (AMD EPYC).", "HSE06 single point of a reference in our DFT code, 2 runs (1 atoms): 16 to 18 s each on 8 vCPUs (AMD EPYC).", "r²SCAN single point, with a search for lower states, in our DFT code, 4 runs (80 atoms): 60 to 95 s each on 8 vCPUs (AMD EPYC).", "r²SCAN single point of a reference in our DFT code, 2 runs (1 atoms): 4 s each on 8 vCPUs (AMD EPYC).", "G₀W₀ of the host in our DFT code (40 atoms): 79 s on 16 vCPUs (AMD EPYC).", "G₀W₀ of a doped supercell in our DFT code, 3 runs (80 atoms): 80 to 856 s each on 16 vCPUs (Intel Xeon)."]}